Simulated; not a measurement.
{"formula": "La8CuIn2", "space_group": "C2/m", "property": "relaxed structure and formation energy", "method": {"name": "r²SCAN", "program": "dft", "known_error": "On alloys and other crystals with few anions or none in our tests, it missed measured formation enthalpies by 0.05 eV per atom and volumes by 1.5% on average. Its competing phases and elements may have used any of our builds. Put on one zero, their energies agreed within 0.13 meV per atom in nine of ten, but about one magnetic run in fifty ended in another state."}, "notes": ["The hull is built from a list of measured and predicted phases of these elements, in the same method. Most of those were relaxed by a learned potential and then loosely by DFT, which in a few left the potential's cell as it was.", "In our tests the cohesive energies of 22 transition metals missed by 0.4 eV per atom on average, and a compound carries its elements' errors in proportion.", "The states at the Fermi level are averaged over about 0.1 eV.", "A label such as La1 counts that element's sites, in the structure's order.", "The formation energy is relative to double hcp La, fcc Cu and tetragonal In.", "Our list of phases has no other structure of this formula, so none was compared."], "structure": {"cell": {"a": 19.202, "b": 5.518, "c": 6.93, "beta": 107.46}, "sites": [["La", "4i", 0.0911, 0, 0.4282], ["La", "4i", 0.153, 0, 0.9476], ["La", "4i", 0.2886, 0, 0.7503], ["La", "4i", 0.4931, 0, 0.2187], ["Cu", "2a", 0, 0, 0], ["In", "4i", 0.3247, 0, 0.3025]], "relaxed_in": "r²SCAN", "before_relaxation": {"source": "a calculated one from the Alexandria database", "space_group": "C2/m", "cell": {"a": 19.279, "b": 5.482, "c": 6.982, "beta": 106.91}, "sites": [["La", "4i", 0.0903, 0, 0.439], ["La", "4i", 0.1524, 0, 0.9581], ["La", "4i", 0.2904, 0, 0.7319], ["La", "4i", 0.4917, 0, 0.2213], ["Cu", "2a", 0, 0, 0], ["In", "4i", 0.3235, 0, 0.288]]}}, "values": {"formation_energy_eV_per_atom": -0.296, "energy_above_hull_meV_per_atom": 20, "cohesive_energy_eV_per_atom": 3.95, "band_gap_eV": 0.0, "states_at_fermi_level_per_eV_per_atom": 0.79, "unenhanced_sommerfeld_coefficient_mJ_per_K2_per_mol_of_atoms": 1.86, "density_g_per_cm3": 6.66, "volume_Å3_per_atom": 31.84, "magnetic_order": "none", "dimensions_of_bonding": 3, "is_polar": false, "nearest_neighbours_Å": {"La–Cu": 2.96, "La–La": 3.12, "La–In": 3.35}, "neighbours": {"La1": "1 Cu at 2.96 Å, 8 La at 3.41 to 4.02 Å and 2 In at 3.45 Å", "La2": "1 Cu at 3.07 Å, 7 La (1 at 3.29, 3 at 3.44 and 3 at 3.86 Å) and 3 In (2 at 3.35 and 1 at 3.47 Å)", "La3": "7 La at 3.29 to 4.13 Å and 4 In (1 at 3.38, 2 at 3.46 and 1 at 3.68 Å)", "La4": "7 La (3 at 3.12 to 3.41 and 4 at 3.83 to 4.13 Å), 2 Cu at 3.17 Å and 2 In at 3.45 and 4.04 Å", "Cu": "8 La (2 at 2.96, 2 at 3.07 and 4 at 3.17 Å) [distorted cube]", "In": "11 La at 3.35 to 4.04 Å"}, "lowest_mixture_of_other_formulas": [{"formula": "La3In", "space_group": "P6_3/mmc", "share_of_atoms": 0.727, "formation_energy_eV_per_atom": -0.392, "structure_is_by_analogy": true}, {"formula": "La2Cu", "space_group": "Pnma", "share_of_atoms": 0.273, "formation_energy_eV_per_atom": -0.115, "structure_is_by_analogy": true}], "energy_above_that_mixture_meV_per_atom": 20}, "notes_on_the_results": {"notes": ["DFT reaches this structure both by itself and after a learned potential has taken the relaxation's first steps. No distortion of lower symmetry was looked for, except any that an order of spins or orbitals brings, so the crystal may be unstable against one.", "The La₃In in the mixture lies 6 meV per atom below a measured form, which is in space group Pm-3m (COD 1538828).", "No lower state came from starting with parallel or opposed spins."]}, "run_times": {"relaxation_and_ground_state": ["The learned potential PET-MAD, first guess at the structure, which DFT may not use (11 atoms): 11 s on 4 vCPUs (AMD EPYC).", "r²SCAN single point, 3 runs (11 atoms): from 20 s (100 k-points, light settings) to 45 s (36 k-points, spin-polarised) on 4 vCPUs (AMD EPYC), summing to 92 s.", "r²SCAN single point, 11 runs (11 atoms): from 13 s to 25 s (both of those: 100 k-points, spin-polarised, light settings) on 16 vCPUs (AMD EPYC), summing to 3.2 min.", "r²SCAN relaxation, 2 runs (11 atoms): 19 s (48 k-points, 7 steps) and 48 s (144 k-points, 11 steps) on 16 vCPUs (AMD EPYC).", "r²SCAN single point with band energies (11 atoms, 144 k-points, bands at 183 k-points): 32 s on 16 vCPUs (AMD EPYC).", "Together these used 85 vCPU-minutes."]}}